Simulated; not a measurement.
{"formula": "CaSc2O4", "space_group": "Pnma", "property": "surface energy and band edges", "of": {"face": "(0 0 1)", "termination": "O, with O at 0.49 Å and Ca at 0.70 Å beneath it as cut"}, "method": {"name": "r²SCAN on a slab, with HSE06 for the band edges that are marked so", "program": "dft", "known_error": "In our tests on ten faces, ionisation energies were on average 0.4 eV off in HSE06 and 0.8 in r²SCAN, and up to 1.1 and 1.7 too low (MgO), and seven faces' affinities 0.3 and 0.4 eV off on average, and up to 0.9 and 1.2; the surface energy is untested."}, "notes": ["Those differ slightly, which adds to the error of any difference between the runs, and can by itself fail a check.", "The band edges are the crystal's own, and leave out the face's states in the gap.", "The cut breaks 20.3 Ca–O (2.52 to 2.64 Å) and 6.8 Sc–O (2.09 Å) bonds per nm², for the two new faces together.", "The slab is bare and stoichiometric. A learned potential (PET-OMat) chose its cut and starting positions, from which r²SCAN relaxed it, with its middle held. A reconstruction may have been missed.", "The remaining notes are on the crystal's structure and ground state.", "The gap in r²SCAN is typically 20 to 30% too narrow, by our tests."], "values": {"surface_energy_J_per_m2": 1.24, "ionisation_energy_eV": 6.12, "electron_affinity_eV": 2.09, "ionisation_energy_hse06_eV": 6.82, "electron_affinity_hse06_eV": 1.6, "gap_at_face_eV": 3.88, "filled_surface_states_above_valence_top_eV": 0.15, "tensile_surface_stress_averaged_over_directions_N_per_m": 0.1, "outer_atoms_move_out_from_slab_middle_A": {"O": -0.14}}, "structure": {"cell": {"a": 9.44, "b": 3.138, "c": 11.095}, "sites": [["Ca", "4c", 0.2443, 0.25, 0.1527], ["Sc", "4c", 0.0701, 0.25, 0.3876], ["Sc", "4c", 0.0802, 0.25, 0.893], ["O", "4c", 0.08, 0.25, 0.5756], ["O", "4c", 0.2923, 0.25, 0.8281], ["O", "4c", 0.3765, 0.25, 0.524], ["O", "4c", 0.4781, 0.25, 0.284]], "relaxed_in": "r²SCAN", "starting_structure": "a measured one from the Crystallography Open Database", "slab": {"atoms": 56, "thickness_A": 22.2, "surface_cell": {"a": 3.14, "b": 9.44, "gamma": 90.0}}}, "ground_state": {"method": "r²SCAN", "program": "dft", "energy_above_hull_meV_per_atom": 0, "magnetic_order": "none"}, "run_times": {"this_property": ["The learned potential PET-OMat, first guess at the structure, which DFT may not use (28 atoms): 9 s on 4 vCPUs (AMD EPYC).", "The learned potential PET-OMat, screening and relaxations of candidate slabs, 4 runs: from 79 s (at most 128 atoms, 1 face) to 11 min (at most 128 atoms, 13 faces) on 16 vCPUs, summing to 19 min.", "r²SCAN relaxation in a fixed cell, 5 runs (12 k-points, cell with vacuum): from 28 s (28 atoms, 6 steps) to 82 s (84 atoms, 6 steps) on 16 vCPUs, summing to 4.0 min.", "r²SCAN single point, 6 runs: from 19 s (28 atoms, 8 k-points, cell with vacuum) to 58 s (56 atoms, 8 k-points, cell with vacuum) on 4 vCPUs, summing to 3.5 min.", "r²SCAN single point, 5 runs (cell with vacuum): from 19 s (56 atoms, 14 k-points) to 1.8 min (84 atoms, 14 k-points) on 16 vCPUs (AMD EPYC), summing to 4.3 min.", "r²SCAN single point with band energies, 2 runs (bands at 23 k-points, cell with vacuum): 60 s (56 atoms, 21 k-points) and 2.0 min (84 atoms, 14 k-points) on 16 vCPUs (AMD EPYC).", "r²SCAN single point with band energies (28 atoms, 24 k-points, bands at 1 k-point): 13 s on 4 vCPUs (AMD EPYC).", "HSE06 single point (28 atoms, 24 k-points): 17 s on 16 vCPUs (AMD EPYC).", "HSE06 single point, 2 runs (8 k-points, cell with vacuum): 3.2 min (28 atoms) and 22 min (56 atoms) on 16 vCPUs (AMD EPYC).", "Together these used 15 vCPU-hours.", "These runs were for 4 cuts of its faces together."]}}